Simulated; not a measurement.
{"formula": "CaCoCuGe2", "space_group": "I-4m2", "property": "relaxed structure and formation energy", "method": {"name": "r²SCAN", "program": "dft", "known_error": "On magnetic metals in our tests, it missed measured formation enthalpies by 0.08 eV per atom and volumes by 2% on average. Its competing phases and elements may have used any of our builds. Put on one zero, their energies agreed within 0.13 meV per atom in nine of ten, but about one magnetic run in fifty ended in another state."}, "notes": ["A learned potential took the relaxation's first steps, and DFT finished it. No distortion of lower symmetry was looked for, except any that an order of spins or orbitals brings, so the crystal may be unstable against one.", "The hull is built from a list of measured and predicted phases of these elements, in the same method. Most of those were relaxed by a learned potential and then loosely by DFT, which in a few left the potential's cell as it was.", "In our tests the cohesive energies of 22 transition metals missed by 0.4 eV per atom on average, and a compound carries its elements' errors in proportion.", "The states at the Fermi level are averaged over about 0.1 eV.", "Our list of phases has no other structure of this formula, so none was compared.", "r²SCAN puts the magnetic metals Cr, Fe and Co too low in energy beside many of their compounds, so one that has been made can seem unstable, most of all where that element is among its competing phases. In our tests, the formation energies of CoSb, Co₂P, Zr₂Co, HfCo₂, FeGe, FeSi and Cr₃Si lay about 0.1 to 0.2 eV per atom above measured ones, but those of Pt's alloys with Cr or Fe (CrPt₃, FePt, FePt₃ and Fe₃Pt) lay about as far below.", "r²SCAN can give a metal moments that are too large, or that the real one lacks, and can choose the wrong order."], "values": {"formation_energy_eV_per_atom": -0.382, "energy_above_hull_meV_per_atom": 24, "cohesive_energy_eV_per_atom": 4.07, "band_gap_eV": 0.0, "states_at_fermi_level_per_eV_per_atom": 0.46, "unenhanced_sommerfeld_coefficient_mJ_per_K2_per_mol_of_atoms": 1.08, "density_g_per_cm3": 6.06, "volume_Å3_per_atom": 16.88, "magnetic_order": "antiferromagnetic", "kind_of_order_is_decided_in_this_method": true, "net_moment_μB_per_formula_unit": 0.0, "dimensions_of_bonding": 3, "is_polar": false, "nearest_neighbours_Å": {"Co–Ge": 2.4, "Cu–Ge": 2.4, "Ca–Ge": 3.15}, "neighbours": {"Ca": "8 Ge at 3.15 Å, 4 Co at 3.27 Å and 4 Cu at 3.27 Å", "Co": "4 Ge at 2.40 Å, 4 Cu at 2.87 Å and 4 Ca at 3.27 Å", "Cu": "4 Ge at 2.40 Å, 4 Co at 2.87 Å and 4 Ca at 3.27 Å", "Ge": "2 Co at 2.40 Å, 2 Cu at 2.40 Å, 1 Ge at 2.58 Å and 4 Ca at 3.15 Å"}, "lowest_mixture_of_other_formulas": [{"formula": "CaCo2Ge2", "space_group": "I4/mmm", "share_of_atoms": 0.5, "formation_energy_eV_per_atom": -0.398, "structure_is_from": "the Materials Project"}, {"formula": "CaCu2Ge2", "space_group": "I4/mmm", "share_of_atoms": 0.5, "formation_energy_eV_per_atom": -0.414, "structure_is_from": "the Materials Project"}], "energy_above_that_mixture_meV_per_atom": 24}, "structure": {"cell": {"a": 4.063, "c": 10.227}, "sites": [["Ca", "2a", 0, 0, 0], ["Co", "2c", 0, 0.5, 0.25], ["Cu", "2d", 0, 0.5, 0.75], ["Ge", "4e", 0, 0, 0.3741]], "relaxed_in": "r²SCAN", "before_relaxation": {"source": "a calculated one from the Alexandria database", "space_group": "I-4m2", "cell": {"a": 4.102, "c": 10.192}, "sites": [["Ca", "2a", 0, 0, 0], ["Co", "2c", 0, 0.5, 0.25], ["Cu", "2d", 0, 0.5, 0.75], ["Ge", "4e", 0, 0, 0.3714]]}}, "notes_on_the_results": {"notes": ["The formation energy is relative to fcc Ca, ferromagnetic fcc Co (lower in r²SCAN than its usual form), fcc Cu and diamond Ge."]}, "run_times": {"relaxation_and_ground_state": ["The learned potential PET-OMat, first guess at the structure, which DFT may not use (5 atoms): 11 s on 4 vCPUs (AMD EPYC).", "r²SCAN single point, 8 runs: from 7 s (5 atoms, 128 k-points, spin-polarised) to 34 s (10 atoms, 256 k-points, spin-polarised, light settings) on 4 vCPUs (AMD EPYC), summing to 2.6 min.", "r²SCAN single point, 3 runs (10 atoms, spin-polarised): from 15 s (288 k-points, light settings) to 31 s (256 k-points, light settings) on 16 vCPUs (AMD EPYC), summing to 69 s.", "r²SCAN relaxation (5 atoms, 512 k-points, spin-polarised, 5 steps): 23 s on 4 vCPUs (AMD EPYC).", "r²SCAN relaxation, 3 runs (spin-polarised, 5 steps): from 18 s (10 atoms, 240 k-points) to 20 s (5 atoms, 1,125 k-points) on 16 vCPUs (AMD EPYC), summing to 56 s.", "r²SCAN single point with band energies (10 atoms, 576 k-points, bands at 252 k-points, spin-polarised): 73 s on 16 vCPUs (AMD EPYC).", "Together these used 65 vCPU-minutes."]}}